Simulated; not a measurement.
{"formula": "YAuAl", "space_group": "Pnma", "property": "plasma frequency and Fermi velocity", "method": {"name": "r²SCAN", "program": "The DFT code and BoltzTraP2 26.3.1", "known_error": "In our tests on 28 metals, its plasma frequencies missed the measured ones by 13% in the median and were mostly too high, most of all in the magnets Fe and FeSn, at 1.7 and 2.6 times the measured."}, "notes": ["BoltzTraP2 interpolated the bands from 2565 irreducible k-points. The sums over the Fermi surface are at 300 K, without spin–orbit coupling. The plasma frequency is Drude's, unscreened. All electrons are taken to have one mean free path λ, which isn't calculated. Correlations that make electrons heavier are left out."], "caution": "The crystal's structure or ground state is in some doubt; see the notes after the results.", "values": {"plasma_frequency_eV": 3.58, "rms_fermi_velocity_1e5_m_per_s": 4.42, "resistivity_times_mean_free_path_1e-16_ohm_m2": 18.4, "lowest_plasma_frequency_eV": 2.8, "highest_plasma_frequency_eV": 4.52, "resistivity_times_mean_free_path_along_best_axis_1e-16_ohm_m2": 11.3, "resistivity_times_mean_free_path_along_worst_axis_1e-16_ohm_m2": 28.2}, "structure": {"cell": {"a": 7.199, "b": 4.458, "c": 7.757}, "sites": [["Y", "4c", 0.0072, 0.25, 0.2005], ["Au", "4c", 0.2886, 0.25, 0.9079], ["Al", "4c", 0.1769, 0.25, 0.5798]], "relaxed_in": "r²SCAN", "starting_structure": "a calculated one from the Materials Project"}, "ground_state": {"method": "r²SCAN", "program": "dft", "energy_above_hull_meV_per_atom": 0, "magnetic_order": "none"}, "notes_on_the_results": {"notes": ["The plasma frequency is 4.52 eV along b, 3.18 along c and 2.80 along a, with a root mean square of 3.58.", "The resistivity times λ is 11.3 × 10⁻¹⁶ Ω m² along b, 25.3 along c and 28.2 along a, with a harmonic mean of 18.4.", "The remaining notes are on the crystal's structure and ground state.", "Learned potentials relaxed some other structures of this formula and put them higher, and DFT didn't calculate them, so one may still be lower."]}, "run_times": {"this_property": ["r²SCAN single point with band energies, 10 runs (12 atoms, 200 k-points): from 5 s (bands at 69 k-points) to 1.7 min (bands at 1,282 k-points) on 16 vCPUs (AMD EPYC), summing to 4.8 min.", "BoltzTraP2, band interpolation and Boltzmann transport, 5 runs (12 atoms, 6 bands): from 3 s (69 irreducible k-points) to 35 s (2,565 irreducible k-points) on 4 vCPUs (Intel Xeon), summing to 52 s.", "Together these used 80 vCPU-minutes."]}}